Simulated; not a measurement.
{"formula": "ZrNiGa5", "space_group": "P4/mmm", "property": "optical response and colour of a metal", "method": {"name": "r²SCAN", "program": "dft", "known_error": "In our tests on 21 metals, its reflectance near 633 nm missed the measured one by 4 percentage points in the median, but by 19 to 28 in copper, TiN and AuAl₂, and in an earlier test by 38 in VN."}, "notes": ["The spectrum is that of independent particles, without local fields or spin–orbit coupling. The free electrons' damping isn't calculated, but taken as 0.1 eV. The transitions between bands are smeared by 0.1 eV, and their lifetimes, which would smooth peaks and dips, are left out.", "A reflectance is a flat surface's at normal incidence, and the colour is that of its mirror reflection in daylight. They and ε are means over polarisations. The film is free-standing and has that mean ε, and the sunlight is AM1.5G. The sphere is far smaller than the wavelength, and a value for a range is a mean over photon energy. The dip is the lowest clear local minimum from 390 to 750 nm, and its place is only rough.", "The lowest plasmon is taken as the first energy at which ε₁ rises through zero with an ε₂ under 2, or under 5 if that zero is sharp. The strongest peak of energy loss can lie far higher. Over 8 eV ε₁ often grazes zero, so the plasmon can be many eV wide, and another zero could have counted. Its energy hasn't been tested against measurement."], "values": {"unscreened_plasma_energy_of_free_electrons_eV": 5.62, "least_unscreened_plasma_energy_over_polarisations_eV": 4.12, "polarisation_of_plasmon_and_onset": "across c", "lowest_plasmon_eV": 15.24, "interband_onset_eV": null, "reflectance_percent": {"450 nm": 54, "550 nm": 53, "633 nm": 59, "650 nm": 59}, "permittivity_at_633_nm": {"ε1": -1.7, "ε2": 25}, "dip_in_reflectance": {"wavelength_nm": 550, "reflectance_percent": 53}, "interband_ε2": {"0.5 eV": 57, "0.75 eV": 36, "1 eV": 36, "1.25 eV": 24, "1.5 eV": 23, "2 eV": 24, "3 eV": 22, "5 eV": 9.8}, "plasmonic_quality_−ε1/ε2_at_633_nm": 0.07, "colour_CIELAB": {"L*": 78, "a*": 3, "b*": 0, "C*": 3}, "sunlight_absorbed_by_an_opaque_piece_percent": 37, "daylight_through_a_10_nm_film_percent": 20, "width_of_hyperbolic_range_eV": 0.0, "absorption_of_a_small_sphere_in_water_um2_per_um3": {"400 to 700 nm": 12, "700 to 1350 nm": 4.8}, "mean_interband_ε2_from_800_to_2500_nm": 33}, "structure": {"cell": {"a": 4.131, "c": 6.594}, "sites": [["Zr", "1a", 0, 0, 0], ["Ni", "1b", 0, 0, 0.5], ["Ga", "1c", 0.5, 0.5, 0], ["Ga", "4i", 0, 0.5, 0.3033]], "relaxed_in": "r²SCAN", "starting_structure": "a calculated one from the Alexandria database"}, "ground_state": {"method": "r²SCAN", "program": "dft", "energy_above_hull_meV_per_atom": 38, "magnetic_order": "none"}, "notes_on_the_results": {"notes": ["The free electrons' plasma energy is 5.62 eV (6.2 across c and 4.1 along c). The plasmon is given for light polarised across c, where the crystal conducts best. That polarisation's ε₁ first rises through zero at 2.16 eV, but with an ε₂ of 15 that is too damped to count as a plasmon. The lowest zero that is sharp, or has little loss, is the plasmon at 15.24 eV.", "Up to 8 eV, the mean ε₂ of the transitions between bands has a local peak of 9.2 at 6.1 eV. For light polarised across c, the ε₂ of the transitions between bands is already over 1 at 0.3 eV, the lowest energy that is looked at, so no onset is given. A clear window, in which it stays under 1 just above the plasmon, is looked for only where the plasmon lies under 5 eV.", "At 633 nm, by axis, ε is −4.2 + 17i across c and 3.2 + 41i along c. Depending on the polarisation, it reflects 57% across c and 63% along c, a contrast of 7 points by the unrounded values.", "The absorption of a small sphere of it in water has no strong, clear peak between 0.5 and 5 eV, but rises to 55 μm² per μm³ by 5 eV. The sphere's plasmon needs ε₁ near −3.5 and a small ε₂.", "From 0.77 eV to 2.03 eV, ε₁ is negative for one polarisation and positive for another, and that is the widest of several such stretches. But to count as hyperbolic it has to be larger in size than ε₂ in both, and no such range is 0.05 eV wide. Within that stretch it comes nearest at 1.60 eV, where ε is −7.9 + 20i across c and 16 + 30i along c."]}, "run_times": {"this_property": ["r²SCAN single point with independent-particle optics (7 atoms, 512 k-points, 94 bands, k·p interpolation between the k-points): 55 s on 4 vCPUs (AMD EPYC)."]}}